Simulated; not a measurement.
{"material": "amorphous SiO₂/largely crystalline HfO₂ with an oxide layer of 75% Al and 25% Sn", "family": "dipole layers between amorphous silica and largely crystalline hafnia", "design": {"dopant": "Sn", "codopant": "Al", "share": 75}, "added_cations_1e14_per_cm2": {"Al": 5.44, "Sn": 1.81}, "method": "Learned potentials made this structure. NEP89 quenched the two films, and PET-MAD relaxed them, and then, with every mass set to 25 u, melted the middle of the stack at 5000 K, held it at 3200 K for 4.5 ps, cooled it to 1400 K in 9 ps and then to 100 K, and relaxed it. r²SCAN at 500 eV (PAW, Γ point, dipole correction) then relaxed it for up to 12 steps, towards 0.12 eV/Å. Atoms tagged 0 stayed where the potentials put them, and those tagged 2 moved as one body. The undoped stacks' and crystalline oxides' values were calculated beforehand in the DFT code, with the same PAW files. A threshold shift is the vacuum step of a blank, which is the same stack with a layer of HfO₂, less this stack's.", "check_against_measurements": "This method missed its check: for six elements, differences between mean shifts were 0.32 V off, where 0.25 was allowed and predicting no change gives 0.44. That supports a large change's direction, and not its size. The other quantities are unchecked. Measured with Al alone, in other stacks: +40 mV for each 10¹⁴/cm² (Suarez-Segovia et al., IEEE Electron Device Letters), and +0.12 V for 0.56 nm of its oxide (Zheng et al., IEEE Transactions on Electron Devices, 2022). No measured shift was compared for Sn.", "limits": "There is no silicon channel, gate metal or fixed charge, and the layer was put at the interface by hand. The potentials have no explicit long-range electrostatics. PET-MAD's energies favour large dipoles more than r²SCAN's do, so it probably exaggerates differences between layers. The slab's free faces can set its gap. The melt's height is fixed by an assumed volume for each oxide, which the added thickness mostly repeats.", "note": "This is one small glass. Its step scatters from glass to glass by 0.6 to 1.2 V, depending on the layer, so only the mean of many is a prediction. A state's shares are as the DFT code divides it among the atoms, and another division would give other shares.", "zero_of_the_shifts": "The blank only adds HfO₂ to HfO₂, which should shift nothing, yet its vacuum step lies 0.26 ± 0.05 V from that of the stack with no layer, for an unknown cause. So the zero of these shifts is unsure by about that much, and those from the blank were mostly more negative than the measured ones. This layer's mean shift is negative from the blank and positive from the stack with no layer, so the calculation doesn't show which way it moves a threshold.", "threshold_shift_of_all_cells_V": {"mean": -0.05, "standard_error": 0.076, "cells": 117, "mean_from_the_stack_with_no_layer": 0.253}, "r2SCAN": {"vacuum_step_hafnia_less_silica_eV": -1.5, "slab_gap_eV": 3.935, "highest_filled_state_shares": {"O": 0.95, "Si": 0.0, "Hf": 0.03, "Al": 0.01, "Sn": 0.0}, "lowest_empty_state_shares": {"O": 0.44, "Si": 0.0, "Hf": 0.56, "Al": 0.0, "Sn": 0.0}, "threshold_shift_V": -0.329, "largest_force_left_eV_per_angstrom": 0.083, "dopants": {"Al": {"effective_coordination_number": 4.04, "oxygen_bond_angstrom": 1.777, "share_of_its_oxygens_on_Si": 0.25, "share_of_its_oxygens_on_Hf": 0.7}, "Sn": {"effective_coordination_number": 4.72, "oxygen_bond_angstrom": 2.001, "share_of_its_oxygens_on_Si": 0.4, "share_of_its_oxygens_on_Hf": 0.5}}, "Si_O_Si_bridges": 43, "oxygens_on_one_Si": 10, "O_O_bonds": 0}, "structure_from_the_learned_potentials": {"cell_angstrom": [10.5, 10.5, 29.0], "elements": "O O Si O O Si O O O O Si Si O Si O O Si Si Si O Si O O O Si Si O O O O Si Si O O O O Si O O O O O Si O Si Si O Si O O O O Si O O O O O O O O Si O Si Si Si O O Si O O O O O Hf O O O O O O Hf Hf Hf Hf O Hf Hf O O O O O O O Hf O Hf O O O O O O Hf O Hf Hf O O Hf O Hf O O O O O Hf Hf Hf O O Hf O O O Hf O O O Hf Hf O O Hf O O O O Hf Hf O O Al O O O O Al O O Sn Al Al O Sn O O O Al O Al O O", "tags": "100111001101111001110010100101000110100000010100001100010110011111110101211221212111122111112222212112211222112221221111111122221112212212112222111111111111111111111", "positions_angstrom": [[1.96, 7.51, 10.591], [4.109, 6.675, 7.593], [1.584, 4.051, 8.116], [9.685, 0.219, 12.362], [7.095, 4.505, 11.257], [9.572, 5.057, 13.828], [2.352, 7.379, 5.839], [8.678, 5.124, 7.733], [3.132, 1.77, 10.221], [8.939, 3.507, 9.85], [1.629, 8.667, 6.56], [2.117, 7.172, 12.17], [1.78, 0.445, 12.757], [1.904, 8.875, 9.746], [7.06, 0.407, 12.425], [1.655, 8.47, 8.186], [7.398, 9.168, 8.649], [2.626, 1.543, 13.599], [8.436, 1.07, 12.95], [5.407, 4.386, 18.18], [3.836, 0.393, 6.418], [2.869, 3.189, 7.648], [6.868, 2.215, 19.258], [0.127, 3.354, 7.952], [5.253, 7.73, 12.368], [7.943, 5.652, 6.369], [7.91, 9.407, 5.549], [0.786, 9.853, 10.424], [6.96, 10.434, 7.729], [3.707, 7.301, 12.631], [5.672, 6.67, 8.012], [6.789, 10.482, 6.108], [5.194, 10.15, 5.868], [3.321, 9.633, 9.927], [5.345, 9.191, 11.753], [5.534, 3.272, 6.774], [0.594, 0.424, 11.629], [0.074, 8.82, 6.072], [6.182, 8.06, 8.708], [6.534, 6.389, 6.681], [7.602, 4.289, 5.497], [2.514, 9.981, 6.166], [3.943, 3.288, 6.418], [5.483, 0.703, 10.211], [9.007, 8.393, 6.275], [6.389, 10.24, 11.141], [3.984, 0.674, 8.023], [2.973, 6.073, 6.587], [8.116, 2.613, 7.399], [3.692, 1.853, 5.664], [9.632, 4.778, 12.207], [1.78, 4.006, 9.789], [9.042, 3.619, 8.247], [3.614, 4.779, 5.764], [7.008, 1.477, 5.464], [5.874, 6.739, 11.253], [8.846, 6.849, 5.722], [2.508, 2.912, 12.462], [8.452, 2.537, 12.312], [8.65, 8.45, 7.873], [5.913, 5.393, 8.98], [3.99, 0.567, 9.614], [0.63, 1.922, 10.965], [8.558, 3.844, 11.387], [2.009, 2.754, 10.794], [5.807, 5.247, 10.631], [8.17, 5.728, 14.113], [4.449, 4.526, 11.125], [7.038, 2.917, 6.233], [7.581, 9.644, 10.176], [1.665, 5.462, 7.338], [6.42, 9.62, 15.744], [0.43, 5.966, 23.53], [0.832, 8.654, 15.978], [3.404, 4.105, 19.193], [8.07, 7.707, 21.521], [5.35, 0.711, 21.716], [9.288, 10.455, 17.38], [8.115, 2.455, 23.476], [9.177, 9.474, 19.94], [0.425, 2.466, 23.535], [8.513, 7.653, 19.157], [4.927, 7.648, 19.304], [2.866, 8.538, 16.719], [7.111, 4.24, 19.127], [0.423, 9.468, 23.536], [6.823, 4.206, 23.103], [1.379, 7.199, 19.783], [2.82, 7.948, 18.756], [6.827, 10.204, 18.825], [1.749, 2.792, 19.076], [9.568, 5.99, 19.835], [8.07, 4.204, 21.518], [8.115, 9.452, 23.482], [5.35, 4.211, 21.713], [1.572, 7.717, 23.107], [0.1, 0.714, 21.719], [1.987, 1.823, 17.161], [2.82, 7.722, 21.52], [4.218, 0.898, 17.439], [9.47, 2.509, 19.873], [8.07, 0.703, 21.523], [5.35, 7.714, 21.715], [0.037, 2.409, 17.258], [4.978, 0.641, 15.485], [0.098, 7.716, 21.72], [4.234, 2.462, 22.002], [6.821, 7.707, 23.106], [7.947, 8.002, 17.237], [5.548, 2.596, 15.819], [1.57, 0.716, 23.11], [8.12, 5.951, 23.476], [9.486, 2.461, 22.005], [8.39, 1.023, 14.575], [5.674, 2.46, 23.53], [2.866, 9.468, 23.481], [6.053, 7.57, 13.743], [4.291, 2.475, 19.928], [0.129, 3.944, 18.919], [5.19, 0.804, 19.162], [4.763, 4.322, 16.06], [4.122, 5.942, 19.941], [3.177, 3.63, 17.224], [8.424, 0.757, 19.292], [2.821, 4.214, 21.517], [2.871, 5.966, 23.471], [2.868, 2.469, 23.479], [9.488, 5.96, 22.004], [8.55, 4.134, 17.776], [2.656, 6.69, 16.186], [6.083, 6.109, 15.991], [9.484, 9.463, 22.008], [6.819, 0.706, 23.108], [1.707, 10.371, 17.662], [5.677, 5.96, 23.527], [4.238, 5.963, 21.999], [1.625, 5.326, 19.369], [0.1, 4.211, 21.719], [6.765, 6.579, 19.305], [0.463, 4.842, 16.954], [1.575, 4.214, 23.105], [4.233, 9.464, 22.006], [5.673, 9.459, 23.534], [2.821, 0.72, 21.524], [6.514, 5.984, 14.27], [4.201, 1.276, 13.73], [0.089, 8.015, 18.506], [1.188, 8.112, 13.066], [4.922, 8.092, 17.396], [0.21, 7.918, 14.48], [2.917, 4.478, 14.852], [2.075, 1.759, 15.125], [8.382, 9.858, 15.664], [0.248, 9.441, 17.452], [9.688, 3.697, 16.398], [0.248, 6.064, 14.535], [3.572, 4.686, 12.926], [4.527, 9.522, 19.942], [3.692, 9.648, 15.385], [9.713, 3.704, 14.697], [6.354, 7.828, 16.431], [5.298, 4.745, 13.949], [1.599, 5.414, 15.683], [1.91, 5.587, 12.38], [9.099, 8.546, 14.473]]}, "structure_after_r2SCAN": {"cell_angstrom": [10.5, 10.5, 29.0], "elements": "O O Si O O Si O O O O Si Si O Si O O Si Si Si O Si O O O Si Si O O O O Si Si O O O O Si O O O O O Si O Si Si O Si O O O O Si O O O O O O O O Si O Si Si Si O O Si O O O O O Hf O O O O O O Hf Hf Hf Hf O Hf Hf O O O O O O O Hf O Hf O O O O O O Hf O Hf Hf O O Hf O Hf O O O O O Hf Hf Hf O O Hf O O O Hf O O O Hf Hf O O Hf O O O O Hf Hf O O Al O O O O Al O O Sn Al Al O Sn O O O Al O Al O O", "tags": "100111001101111001110010100101000110100000010100001100010110011111110101211221212111122111112222212112211222112221221111111122221112212212112222111111111111111111111", "positions_angstrom": [[2.07, 7.464, 10.5], [4.109, 6.675, 7.593], [1.584, 4.051, 8.116], [9.598, 0.217, 12.206], [6.97, 4.369, 11.201], [9.521, 5.014, 13.593], [2.352, 7.379, 5.839], [8.678, 5.124, 7.733], [3.145, 1.821, 10.166], [8.87, 3.414, 9.81], [1.629, 8.667, 6.56], [2.095, 7.16, 12.084], [1.701, 0.385, 12.541], [1.898, 8.851, 9.723], [7.006, 0.441, 12.43], [1.655, 8.47, 8.186], [7.398, 9.168, 8.649], [2.524, 1.492, 13.374], [8.417, 1.076, 12.899], [5.258, 4.223, 17.944], [3.836, 0.393, 6.418], [2.869, 3.189, 7.648], [6.668, 2.075, 18.952], [0.127, 3.354, 7.952], [5.206, 7.671, 12.439], [7.943, 5.652, 6.369], [7.91, 9.407, 5.549], [0.67, 9.725, 10.322], [6.96, 10.434, 7.729], [3.655, 7.281, 12.643], [5.672, 6.67, 8.012], [6.789, 10.482, 6.108], [5.194, 10.15, 5.868], [3.261, 9.679, 9.97], [5.407, 9.119, 11.838], [5.534, 3.272, 6.774], [0.494, 0.362, 11.452], [0.074, 8.82, 6.072], [6.182, 8.06, 8.708], [6.534, 6.389, 6.681], [7.602, 4.289, 5.497], [2.514, 9.981, 6.166], [3.943, 3.288, 6.418], [5.45, 0.645, 10.238], [9.007, 8.393, 6.275], [6.378, 10.206, 11.16], [3.984, 0.674, 8.023], [2.973, 6.073, 6.587], [8.116, 2.613, 7.399], [3.692, 1.853, 5.664], [9.543, 4.838, 11.969], [1.739, 4.027, 9.773], [9.042, 3.619, 8.247], [3.614, 4.779, 5.764], [7.008, 1.477, 5.464], [5.876, 6.626, 11.404], [8.846, 6.849, 5.722], [2.304, 2.888, 12.327], [8.428, 2.551, 12.29], [8.65, 8.45, 7.873], [5.913, 5.393, 8.98], [3.971, 0.576, 9.61], [0.566, 1.82, 10.71], [8.466, 3.806, 11.304], [1.916, 2.702, 10.671], [5.739, 5.206, 10.608], [8.064, 5.515, 13.959], [4.327, 4.537, 10.987], [7.038, 2.917, 6.233], [7.568, 9.628, 10.188], [1.665, 5.462, 7.338], [6.27, 9.623, 15.343], [0.21, 5.802, 23.114], [0.627, 8.675, 15.659], [3.222, 3.98, 18.889], [7.85, 7.543, 21.105], [5.129, 0.547, 21.3], [9.151, 10.338, 17.112], [7.894, 2.291, 23.06], [8.924, 9.298, 19.543], [0.204, 2.302, 23.119], [8.32, 7.5, 18.683], [4.777, 7.511, 18.812], [2.708, 8.532, 16.304], [7.025, 4.06, 18.788], [0.202, 9.304, 23.121], [6.602, 4.042, 22.687], [1.294, 7.111, 19.372], [2.684, 7.851, 18.323], [6.643, 10.113, 18.308], [1.545, 2.696, 18.782], [9.237, 5.742, 19.388], [7.85, 4.04, 21.102], [7.894, 9.288, 23.066], [5.129, 4.047, 21.297], [1.352, 7.553, 22.692], [-0.121, 0.55, 21.303], [1.856, 1.697, 16.924], [2.6, 7.558, 21.105], [4.017, 0.735, 17.078], [9.242, 2.384, 19.472], [7.85, 0.539, 21.107], [5.129, 7.55, 21.299], [-0.085, 2.25, 16.914], [4.83, 0.563, 15.137], [-0.123, 7.552, 21.305], [4.014, 2.298, 21.586], [6.6, 7.543, 22.69], [7.732, 7.926, 16.737], [5.48, 2.451, 15.593], [1.35, 0.552, 22.695], [7.899, 5.787, 23.06], [9.265, 2.297, 21.589], [8.464, 0.986, 14.513], [5.453, 2.296, 23.114], [2.645, 9.304, 23.065], [5.942, 7.418, 13.888], [4.059, 2.291, 19.535], [-0.073, 3.848, 18.562], [5.015, 0.657, 18.782], [4.656, 4.147, 15.859], [3.907, 5.853, 19.529], [3.031, 3.486, 16.954], [8.221, 0.614, 18.9], [2.601, 4.05, 21.101], [2.65, 5.802, 23.055], [2.648, 2.305, 23.063], [9.267, 5.796, 21.588], [8.38, 3.917, 17.345], [2.423, 6.697, 15.793], [5.957, 5.849, 15.828], [9.263, 9.299, 21.592], [6.599, 0.542, 22.692], [1.576, 10.242, 17.414], [5.457, 5.796, 23.111], [4.017, 5.799, 21.583], [1.421, 5.236, 19.017], [-0.121, 4.047, 21.303], [6.58, 6.488, 18.863], [0.306, 4.711, 16.638], [1.355, 4.05, 22.69], [4.013, 9.3, 21.59], [5.452, 9.295, 23.118], [2.6, 0.556, 21.108], [6.419, 5.703, 14.129], [4.11, 1.307, 13.396], [-0.088, 7.87, 18.157], [1.103, 8.123, 12.861], [4.755, 7.995, 16.904], [0.032, 7.905, 14.189], [2.794, 4.395, 14.663], [2.019, 1.651, 14.902], [8.237, 9.707, 15.419], [0.107, 9.352, 17.188], [9.579, 3.501, 16.028], [0.101, 6.073, 14.293], [3.441, 4.601, 12.766], [4.398, 9.352, 19.532], [3.538, 9.574, 14.915], [9.829, 3.626, 14.347], [6.122, 7.717, 15.832], [5.185, 4.553, 13.734], [1.435, 5.346, 15.396], [1.83, 5.59, 12.285], [8.914, 8.496, 14.089]]}, "run_times": ["melt and quench of 2 cells with the learned potential PET-MAD, 64 runs (165 atoms): 2,051 to 6,573 s each on 4 vCPUs (AMD EPYC, Intel Xeon).", "r²SCAN relaxation, 127 runs (165 atoms): 98 to 1,062 s each on 16 vCPUs (AMD EPYC, Intel Xeon).", "HSE06 single point, 3 runs (165 atoms): 389 to 684 s each on 16 vCPUs (AMD EPYC)."]}